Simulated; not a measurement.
{"formula": "Ru4Rh4Pt", "space_group": "I4/mmm", "property": "Bader charges", "method": {"name": "r²SCAN, with Bader's analysis of the density", "program": "our DFT code", "known_error": "In our tests on over 100 crystals, our DFT code's and VASP's mean charges of an element differed by 0.01 e in the median, and by about 0.3 e at most, in perchlorates, where our DFT code's match a calculation with all the electrons."}, "notes": ["A Bader charge is not an oxidation state: in a salt it's usually smaller, and in an alloy it also counts how the atoms share the space.", "Our own script averages the atoms' charges, and gives any maximum of the density on a bond between two like atoms of a non-metal or metalloid to those atoms.", "Electrons between the atoms, as in an electride, count as an atom's unless the density has a maximum there.", "The values leave out spin–orbit coupling."], "structure": {"cell": {"a": 8.086, "c": 3.798}, "sites": [["Ru", "8i", 0.342, 0, 0], ["Rh", "8h", 0.3299, 0.3299, 0], ["Pt", "2a", 0, 0, 0]], "relaxed_in": "r²SCAN", "starting_structure": "a calculated one from the Alexandria database"}, "values": {"mean_charges_e": {"Ru": 0.19, "Rh": -0.07, "Pt": -0.45}, "mean_basin_volumes_Å3": {"Ru": 13.2, "Rh": 13.8, "Pt": 16.2}}, "ground_state": {"method": "r²SCAN", "program": "our DFT code", "energy_above_hull_meV_per_atom": 9, "magnetic_order": "none"}, "run_times": {"this_property": ["Our DFT code, r²SCAN single point with Bader charges (9 atoms, 648 k-points): 25 s on 4 vCPUs (AMD EPYC)."]}}